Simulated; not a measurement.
{"fragment": "PH3", "formula": "PH3", "face": "CoSi₂(111)", "about": "Part of a network of reactions for the thermal atomic layer deposition of CoSi2 on itself. The slab was cut from the crystal at rev-vdW-DF2's lattice (a = 5.349 Å), and is 10.7 Å thick, with its lowest 50% of atoms held and Si outermost. In rev-vdW-DF2 it had the lowest surface energy of 18 endings of 9 low-index faces that aren't polar, each in its smallest cell, at chemical potentials midway between those of the film's equilibria with its two neighbouring solids. In rev-vdW-DF2's tests of this slab with Cl, CO and an adatom, a finer k-mesh than the energies' moved an energy of adsorption by up to 0.02 eV (1.6%), a wider cell (where the site was the same) by 0.01 eV (1.2%), and more held layers by 0.09 eV (7.5%), where the percentages are of those energies' mean size.", "method": "Plane-wave PAW DFT. rev-vdW-DF2 made the structures and vibrations, from starts that learned potentials proposed, and r²SCAN+rVV10, optB88-vdW and RPBE are single points on those structures. optB88-vdW is close kin to rev-vdW-DF2, so their agreement shows little, and RPBE has no dispersion, so it binds large fragments too weakly. A star marks what is adsorbed. Each fragment is alone in its cell on a clean face, where a film that grows is crowded and rough. Energies are electronic, with no zero-point energy unless they say so. The slab is Co36Si72, with its lowest 54 atoms held, in a cell of 1.12 nm² by 27.5 Å, with a dipole correction. Its k-mesh is 2×2 shifted for structures and 3×3 shifted for energies, which are extrapolated from a Gaussian smearing of 0.2 eV. Each energy had a search for lower electronic states. rev-vdW-DF2's also tested for a magnet, and the other methods have spin only where it found one. Free molecules and solids were relaxed in rev-vdW-DF2 too, in cells and meshes of their own, and each method has one cutoff for them and the slab. Atoms count as bonded within 1.22 times the sum of their covalent radii plus 0.1 Å, and hollows of different stacking aren't told apart. Wavenumbers are with the slab held still, so by the reduced mass the stretch of a bond to one of its atoms is too low, by up to about half where that atom is much the lighter.", "search": "The learned potential PET-MAD relaxed 32 starts, which were made by docking it at random sites. It then tried 16 changes to the lowest. Another learned potential relaxed 96 more starts. DFT relaxed 2 of the proposed structures.", "known_errors": ["Against 9 binding energies of H, O and small molecules on Ru, Rh and Ir, derived from measurements, the mean absolute error was 0.33 eV (29% of the mean size) in rev-vdW-DF2, 0.49 (43%) in r²SCAN+rVV10, 0.33 (29%) in optB88-vdW and 0.29 (25%) in RPBE. In rev-vdW-DF2, all of them were too strong. RPBE's error is mostly that of NH₃ and two alkanes, which it binds too weakly or not at all. In rev-vdW-DF2, 7 differences between them of over 0.2 eV (0.61 on average) were 25% off, and 100% had the right sign. So rev-vdW-DF2 missed our pass mark (0.2 eV and 25%, with differences under 50% off and 85% right in sign). Trends between faces are barely tested. No measured case had a halogen, a precursor or a large ligand, or was on Mo or a compound.", "A random 75 early fragments were searched again, about three times as hard and from another seed. In rev-vdW-DF2 that found a state over 0.1 eV lower (3% of a mean formation energy) in 6 of them, by at most 0.8 eV. The larger ones among them had had about 50 to 65 starts on PET-MAD, where later ones have 112."], "first_starts_that_became_something_else_on_PET-MAD": {"PH2* + H*": 3}, "adsorption_energy_eV": {"reaction": "PH3(g) → PH3*", "rev-vdW-DF2": -1.26, "r²SCAN+rVV10": -1.57, "optB88-vdW": -1.16, "RPBE": -0.74, "range": "0.83 eV, 70% of their mean size (0.41 eV without RPBE)", "signs": "agree"}, "desorption": {"about": "Whole, by detailed balance with an ideal gas, assuming that every collision sticks with no barrier, on 15 sites a nm². It may react sooner. The adsorbate's atoms vibrate harmonically on a rigid slab, with imaginary modes and those under 50 cm⁻¹ raised to that, which understates the entropy of what is loosely bound.", "°C": [200, 300, 400], "rev-vdW-DF2_zero_point_change_on_adsorbing_eV": 0.11, "free_energy_of_adsorption_at_10_Pa_eV": {"rev-vdW-DF2": [0.01, 0.26, 0.5], "r²SCAN+rVV10": [-0.3, -0.05, 0.19], "optB88-vdW": [0.1, 0.35, 0.59], "RPBE": [0.53, 0.77, 1.01]}, "log10_rate_constant_per_s": {"rev-vdW-DF2": [4.3, 6.4, 7.8], "r²SCAN+rVV10": [0.9, 3.6, 5.5], "optB88-vdW": [5.2, 7.2, 8.5], "RPBE": [9.7, 10.9, 11.7], "range": [8.8, 7.3, 6.2], "range_without_RPBE": [4.3, 3.6, 3.0]}}, "in_rev-vdW-DF2": {"bonded": "P to 1 Co", "bonds_to_the_slab_Å": {"P1–Co(s)": [2.17]}, "own_bonds_Å": {"P1–H2": 1.43, "P1–H3": 1.43, "P1–H4": 1.43}, "bader_charge_e": 0.11, "bader_charges_e": {"P1": 1.46, "H2": -0.45, "H3": -0.45, "H4": -0.45}, "work_function_eV": {"clean": 5.15, "with_it": 4.62}, "d_band_centre_of_the_bonded_atoms_when_clean_eV": -1.26, "largest_move_of_a_slab_atom_Å": 0.26, "wavenumbers_cm-1": "106 107 295 315 577 578 1002 1054 1055 2287 2289 2293", "poses_and_their_eV_above_it_on_the_structures_mesh": [["P to 1 Co", 0.0], ["P to 1 Si", 0.61]], "structure_Å": "P1 0.00 0.00 1.75; H2 0.00 -1.25 2.44; H3 -1.08 0.63 2.44; H4 1.08 0.63 2.44; Co(s) 0.01 -0.01 -0.42"}, "run_times": ["a search for a fragment's poses with the learned potential PET-MAD (112 atoms): 230 s on 16 vCPUs (Intel Xeon).", "relaxations with a learned potential, and not DFT (112 atoms): 13 s on one shared H100.", "rev-vdW-DF2 relaxation of a slab, 3 runs (108 to 112 atoms): 32 to 77 s each on 16 vCPUs (AMD EPYC, Intel Xeon).", "rev-vdW-DF2 single point on a slab, with a search for lower electronic states, 3 runs (108 to 112 atoms): 19 to 293 s each on 16 vCPUs (AMD EPYC).", "r²SCAN+rVV10 single point on a slab, with a search for lower electronic states, 2 runs (108 to 112 atoms): 115 to 781 s each on 16 vCPUs (AMD EPYC, Intel Xeon).", "optB88-vdW single point on a slab, with a search for lower electronic states, 2 runs (108 to 112 atoms): 45 to 79 s each on 16 vCPUs (AMD EPYC, Intel Xeon).", "RPBE single point on a slab, with a search for lower electronic states, 2 runs (108 to 112 atoms): 34 to 123 s each on 16 vCPUs (AMD EPYC, Intel Xeon).", "rev-vdW-DF2 force constants of an adsorbate by finite differences in the DFT code (112 atoms): 1,132 s on 16 vCPUs (Intel Xeon)."]}